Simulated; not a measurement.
{"formula": "Li4Al3Ge3O12Br", "space_group": "P-43n", "property": "orbital make-up of the electronic states", "method": {"name": "r²SCAN, with Löwdin's projections of the states", "program": "our DFT code", "known_error": "In our tests on 61 crystals, our DFT code and VASP agreed within 0.05 eV on a centre and 1 point on a share nine times in ten, but another choice of orbitals often changes a share by 10 to 60% of itself, and typically moves a centre by 0.1 eV, or by 0.3 for an early metal's d and 0.7 for a metal's p."}, "notes": ["Our DFT code projects the states on free atoms' orbitals, made orthogonal by Löwdin's method, and our own script averages over energy, so counts and shares are approximate.", "A shell's centre is the mean energy of the middle 80% of its filled states, over all its element's atoms, and its marks are the means around their 10% and 90% points. Its count includes its share of the bonds, so a formally empty shell has one too.", "What a shell has below the lowest energy that is counted, as in the 2s bands of N, O and F, is left out, so its count can be short.", "Energies are from the valence-band top, and states are counted down to −12 eV, or −17 for Ge 4s. A shell may have gaps between its marks, so its centre is a mean and needn't be a level. Weight in a distant band can pull a mark far out, and the centre too.", "The shares of the highest filled and the lowest empty state are means over any states that are degenerate with them. Those within 0.3 eV can differ, since a flatter band nearby can outweigh that state.", "These states are calculated without spin–orbit coupling, which would split Br 4p.", "The remaining notes are on the crystal's structure and ground state.", "The gap in r²SCAN is typically 20 to 30% too narrow, by our tests."], "caution": "Some of these results are doubtful; see the notes after them.", "structure": {"cell": {"a": 8.645}, "sites": [["Li", "8e", 0.1791, 0.1791, 0.1791], ["Al", "6c", 0.25, 0.5, 0], ["Ge", "6d", 0.25, 0, 0.5], ["O", "24i", 0.0971, 0.3621, 0.6384], ["Br", "2a", 0, 0, 0]], "relaxed_in": "r²SCAN", "starting_structure": "a calculated one from the Materials Project"}, "values": {"filled_shells": {"Al 3p": {"electrons_per_atom": 0.7, "centre_eV": -3.41, "lower_mark_eV": -5.6, "upper_mark_eV": -1.6}, "Ge 4s": {"electrons_per_atom": 0.5, "centre_eV": -7.2, "lower_mark_eV": -7.4, "upper_mark_eV": -6.4}, "Ge 4p": {"electrons_per_atom": 1.0, "centre_eV": -4.18, "lower_mark_eV": -5.2, "upper_mark_eV": -2.6}, "O 2p": {"electrons_per_atom": 5.2, "centre_eV": -2.47, "lower_mark_eV": -5.4, "upper_mark_eV": -1.0}, "Br 4p": {"electrons_per_atom": 5.7, "centre_eV": -0.04, "lower_mark_eV": -0.3, "upper_mark_eV": 0.0}}, "shares_within_0.3_eV_of_the_valence_band_top_percent": {"Br 4p": 90, "O 2p": 6, "the rest": 3}, "shares_within_0.3_eV_of_the_conduction_band_bottom_percent": {"Ge 4s": 15, "O 2p": 10, "Al 3p": 1, "the rest": 73}, "shares_of_the_highest_filled_state_percent": {"Br 4p": 90, "O 2p": 8, "the rest": 2}, "shares_of_the_lowest_empty_state_percent": {"Ge 4s": 14, "O 2p": 8, "the rest": 78}}, "ground_state": {"method": "r²SCAN", "program": "our DFT code", "energy_above_hull_meV_per_atom": 2, "magnetic_order": "none"}, "notes_on_the_results": {"notes": ["The rest of the states lies in shells that aren't named, such as most elements' outer s, or in no orbital, as between the atoms. At the conduction-band bottom it is so large that the named shells are a poor description. Most metals' empty p shells aren't projected on, so their neighbours' counts and shares take in part of that weight."]}, "run_times": {"this_property": ["Our DFT code, r²SCAN single point with density of states (46 atoms, 3×3×3 k-mesh, 7×7×7 k-mesh for the density of states): 60 s on 16 vCPUs (AMD EPYC)."]}}